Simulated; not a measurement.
{"formula": "LaCeO2I2", "space_group": "P4mm", "property": "effective masses", "method": {"name": "r²SCAN+rVV10 without spin–orbit coupling or phonons, as the bare bands' conductivity masses, averaged over each edge's carriers at 300 K", "program": "The DFT code and BoltzTraP2 26.3.1", "known_error": "We have no test on magnets or on bands as narrow as its holes', whose masses depend strongly on the functional, and whose real carriers often hop as small polarons."}, "notes": ["A carrier's mass is the harmonic mean over directions.", "The distance to the next band is the least at one k-point, among the states within 0.1 eV of the edge.", "The masses are averaged over magnetic domains.", "A density-of-states mass is that of one band with both spins which would hold as many carriers.", "Spin–orbit coupling on its heavy atoms can change the masses markedly.", "The moments are held in their order, which a real crystal may have lost at 300 K. Another order, even of nearly the same energy, can halve or double a heavy mass.", "Values are capped at 50 mₑ. A heavier mass is only rough, and the interpolation's noise can make it far too light.", "The remaining notes are on the crystal's structure and ground state.", "r²SCAN leaves the 4f electron of trivalent Ce at the Fermi level, which can make an insulator a metal. A partly filled 4f shell has several states in r²SCAN, and a calculation can end in one that is up to 0.1 eV per atom above the lowest.", "Beside the open 4f shell of trivalent Ce, Eu or Yb, the gap in r²SCAN+rVV10 usually opens at the 4f levels, and was 4 to 8 times too narrow in our tests on five oxides.", "r²SCAN+rVV10 can choose the wrong magnetic order, or give one to a crystal that really has none."], "caution": "Some of these results are doubtful; see the notes after them.", "structure": {"cell": {"a": 4.131, "c": 9.124}, "sites": [["La", "1a", 0, 0, 0], ["Ce", "1b", 0.5, 0.5, 0.2581], ["O", "2c", 0.5, 0, 0.131], ["I", "1a", 0, 0, 0.461], ["I", "1b", 0.5, 0.5, 0.7951]], "relaxed_in": "r²SCAN+rVV10", "starting_structure": "a calculated one from the Open Quantum Materials Database"}, "values": {"electron_mass_mₑ": 2.8, "electron_masses_by_direction_mₑ": {"in the ab plane": 1.9, "along c": "over 50"}, "electron_density_of_states_mass_mₑ": 2.2, "effective_density_of_conduction_states_at_300_K_per_cm3": 8.5e+19, "conduction_bottom_at": "Γ", "distance_to_the_next_conduction_band_of_its_spin_eV": 0.21, "distance_to_the_conduction_bottom_of_the_other_spin_eV": 0.57, "hole_mass_mₑ": 41, "hole_masses_by_direction_mₑ": {"in the ab plane": 27, "along c": "over 50"}, "hole_density_of_states_mass_mₑ": 13, "effective_density_of_valence_states_at_300_K_per_cm3": 1.2e+21, "valence_top_at": "Γ", "distance_to_the_next_valence_band_of_its_spin_eV": 2.33, "distance_to_the_valence_top_of_the_other_spin_eV": 2.33}, "ground_state": {"method": "r²SCAN+rVV10", "program": "dft", "energy_above_hull_meV_per_atom": 1, "magnetic_order": "ferromagnetic", "kind_of_order_is_decided_in_this_method": false}, "notes_on_the_results": {"notes": ["Electrons, whose edge lies at Γ: 1.91 mₑ in the ab plane and 340 along c, with a harmonic mean of 2.85. Their density-of-states mass, that of one band with both spins which would hold as many carriers as all their valleys do, is 2.25 mₑ. At the edge's own wavevector, the next band of its spin lies 0.35 eV higher. Among the states within 0.1 eV of the edge, that vertical distance falls to about 0.21 eV. The other spin's edge lies about 0.57 eV higher.", "Holes, whose edge lies at Γ: 27.4 mₑ in the ab plane and 7700 along c, with a harmonic mean of 41.1. Their density-of-states mass, that of one band with both spins which would hold as many carriers as all their valleys do, is 13.1 mₑ. At the edge's own wavevector, the next band of its spin lies 2.34 eV lower. Among the states within 0.1 eV of the edge, that vertical distance falls to about 2.33 eV. The other spin's edge lies about 2.33 eV lower.", "The gap of these bands, 0.67 eV, is well under HSE06's, 3.51, so their edges may be other states than the real ones, or have other shapes.", "The conduction band may be cerium's 4f, which r²SCAN misplaces.", "The remaining notes are on the crystal's structure and ground state.", "The magnetic order is undecided, since the lowest states are too close to rank with confidence."]}, "run_times": {"this_property": ["r²SCAN+rVV10 single point with band energies, 5 runs (6 atoms, 252 k-points, spin-polarised): from 40 s (bands at 60 k-points) to 60 s (bands at 320 k-points) on 16 vCPUs (AMD EPYC), summing to 4.1 min.", "BoltzTraP2, band interpolation and Boltzmann transport (6 atoms, 4 bands, 198 irreducible k-points): 5 s on 4 vCPUs (Intel Xeon).", "Together these used 66 vCPU-minutes."]}}